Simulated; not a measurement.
{"formula": "CuS2O7", "space_group": "P-1", "property": "electronic permittivity and Born charges", "method": {"name": "HSE06 perturbation theory, with the ions held, on the structure from r²SCAN, in its magnetic order", "program": "dft", "known_error": "In our tests of HSE06 on 15 magnetic insulators, beside four in which it gave no value or didn't finish, the electronic permittivity was typically 6% from the measured one, and no crystal's mean error was much over 10%, except in two compounds of Eu, whose values were 20 and 51% too high."}, "notes": ["The indices and the reflectance, at normal incidence, hold well below the gap and above the vibrations, and the polarisability is by Clausius and Mossotti's relation. A single permittivity is a mean over directions, and the single index and the reflectance follow from the mean electronic permittivity. The principal indices are listed lowest first, and the birefringence is their spread.", "Tensors have x along a and y in the plane of a and b, and a Born tensor is that of the atom at its site's listed position, with a row for each direction of the field. An element's sites are numbered in the structure's order.", "The structure's stability wasn't tested in HSE06.", "The remaining notes are on the crystal's structure and ground state.", "r²SCAN can choose the wrong magnetic order, or give one to a crystal that really has none."], "caution": "Some of these results are doubtful; see the notes after them.", "values": {"electronic_permittivity": 2.47, "refractive_index": 1.57, "principal_refractive_indices": [1.531, 1.569, 1.617], "birefringence": 0.086, "reflectance_below_the_gap": 0.05, "electronic_polarisability_Å3_per_formula_unit": 10.7, "electronic_permittivity_tensor": [[2.45, 0.02, -0.13], [0.02, 2.47, -0.04], [-0.13, -0.04, 2.49]], "born_charges_e": [{"site": "Cu1", "mean": 2.54, "tensor": [[2.41, 0.06, -0.48], [0.45, 2.88, 0.03], [0.08, 0.04, 2.33]]}, {"site": "Cu2", "mean": 2.32, "tensor": [[2.5, -0.01, -0.35], [0.09, 1.6, -0.15], [-0.51, -0.17, 2.87]]}, {"site": "S1", "mean": 3.66, "tensor": [[3.55, 0.34, 0.02], [-0.83, 3.73, 0.05], [-0.55, 0.35, 3.69]]}, {"site": "S2", "mean": 3.68, "tensor": [[3.74, -0.03, -0.12], [0.29, 3.86, -0.39], [-0.42, -0.83, 3.44]]}, {"site": "O1", "mean": -1.48, "tensor": [[-0.88, 0.1, 0.15], [0.31, -2.01, -0.99], [0.25, -0.9, -1.55]]}, {"site": "O2", "mean": -1.26, "tensor": [[-1.71, -0.46, -0.52], [-0.14, -0.92, -0.16], [-0.42, -0.29, -1.14]]}, {"site": "O3", "mean": -1.44, "tensor": [[-1.84, -0.68, 0.32], [-0.96, -1.49, 0.34], [0.58, 0.51, -1.0]]}, {"site": "O4", "mean": -1.55, "tensor": [[-1.06, 0.61, -0.18], [0.75, -2.46, 0.36], [-0.18, 0.45, -1.13]]}, {"site": "O5", "mean": -1.36, "tensor": [[-1.63, -0.03, 0.66], [0.12, -0.88, -0.08], [0.94, -0.1, -1.56]]}, {"site": "O6", "mean": -1.29, "tensor": [[-1.6, 0.33, -0.55], [0.38, -1.06, 0.39], [-0.47, 0.32, -1.21]]}, {"site": "O7", "mean": -1.4, "tensor": [[-1.02, -0.2, 0.62], [-0.19, -1.02, 0.54], [0.5, 0.56, -2.14]]}]}, "structure": {"cell": {"a": 5.047, "b": 6.774, "c": 8.173, "alpha": 88.65, "beta": 89.54, "gamma": 78.04}, "sites": [["Cu", "1a", 0, 0, 0], ["Cu", "1h", 0.5, 0.5, 0.5], ["S", "2i", 0.0448, 0.6339, 0.7415], ["S", "2i", 0.3718, 0.2474, 0.8136], ["O", "2i", 0.0791, 0.2028, 0.1536], ["O", "2i", 0.1444, 0.4676, 0.332], ["O", "2i", 0.1634, 0.1262, 0.8197], ["O", "2i", 0.2229, 0.4736, 0.8715], ["O", "2i", 0.2465, 0.6919, 0.6304], ["O", "2i", 0.4164, 0.8056, 0.0686], ["O", "2i", 0.4533, 0.2697, 0.6438]], "relaxed_in": "r²SCAN", "starting_structure": "a guess, made by putting other elements into another crystal's structure, and relaxing or resizing it with learned potentials"}, "ground_state": {"method": "r²SCAN", "program": "dft", "energy_above_hull_meV_per_atom": 0, "magnetic_order": "antiferromagnetic"}, "notes_on_the_results": {"notes": ["Where the gap without exact exchange is narrow or closed, as it is here, HSE06's electronic permittivity can be far off.", "The remaining notes are on the crystal's structure and ground state.", "Without a U, the gap in r²SCAN of a compound with moments on an open d shell can be several times too narrow."]}, "run_times": {"this_property": ["HSE06 single point (40 atoms, 16 k-points, spin-polarised): 52 s on 16 vCPUs (AMD EPYC).", "HSE06 DFPT permittivity and Born charges with their ground state (40 atoms, 16 k-points, further k-points of its own for the field's response, spin-polarised): 17 min on 32 vCPUs (Intel Xeon).", "Together these used 9.1 vCPU-hours."]}}